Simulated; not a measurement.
{"formula": "Mg6NiCrO8", "space_group": "P4/mmm", "property": "magnetic ordering temperature, exchange couplings and magnons", "method": {"name": "r²SCAN linear response, with a classical Monte Carlo", "program": "The DFT code and UppASD 6.0.2"}, "notes": ["These values belong to the calculated collinear order, which may well not be the real one, and another order would have others.", "The spins are turned slightly, with all the electrons free to relax, and the energy is mapped on E = −Σ J e·e over pairs of unit vectors, so a positive J favours parallel spins.", "The response leaves out the U with which the crystal was relaxed.", "The model leaves out anisotropy, which can hold a collinear order against a small gain.", "The Curie–Weiss temperature is much rougher than an ordering temperature, and can have the wrong sign where couplings compete.", "A coupling's neighbours are the number of such pairs that an atom of its first site has, on average.", "An element's sites are numbered as they come in the structure.", "The remaining notes are on the crystal's structure and ground state.", "r²SCAN+U can choose the wrong magnetic order, or give one to a crystal that really has none."], "caution": "Some of these results are doubtful; see the notes after them.", "values": {"curie_temperature_K": null, "mean_field_temperature_K": null, "curie_weiss_temperature_K": 412, "model_keeps_the_order": false, "magnon_bandwidth_meV": null, "mean_spins_with_what_they_induce_μB": {"Ni": 1.68, "Cr": 3.61}, "chief_couplings": [{"pair": "Ni–Cr", "distance_Å": 3.0, "neighbours": 4, "J_meV": 3.1}, {"pair": "Ni–Ni", "distance_Å": 4.23, "neighbours": 2, "J_meV": -0.9}, {"pair": "Ni–Ni", "distance_Å": 4.26, "neighbours": 2, "J_meV": 16.2}, {"pair": "Ni–Ni", "distance_Å": 6.01, "neighbours": 4, "J_meV": -3.5}, {"pair": "Cr–Cr", "distance_Å": 4.23, "neighbours": 2, "J_meV": 24.9}, {"pair": "Cr–Cr", "distance_Å": 4.26, "neighbours": 2, "J_meV": 27.7}, {"pair": "Cr–Cr", "distance_Å": 8.35, "neighbours": 2, "J_meV": 0.01}, {"pair": "Cr–Cr", "distance_Å": 8.47, "neighbours": 2, "J_meV": 2.1}]}, "structure": {"cell": {"a": 4.248, "c": 8.349}, "sites": [["Mg", "1a", 0, 0, 0], ["Mg", "1c", 0.5, 0.5, 0], ["Mg", "4i", 0, 0.5, 0.2523], ["Ni", "1b", 0, 0, 0.5], ["Cr", "1d", 0.5, 0.5, 0.5], ["O", "2e", 0, 0.5, 0.5], ["O", "2f", 0, 0.5, 0], ["O", "2g", 0, 0, 0.246], ["O", "2h", 0.5, 0.5, 0.2528]], "relaxed_in": "r²SCAN+U (U = 2.4 eV on Ni and 1 eV on Cr)", "starting_structure": "a calculated one from the Alexandria database"}, "ground_state": {"method": "r²SCAN+U", "program": "dft", "energy_above_hull_meV_per_atom": 117, "magnetic_order": "ferromagnetic", "kind_of_order_is_decided_in_this_method": false}, "notes_on_the_results": {"notes": ["An oxide or a halide without a gap is often a false metal, whose couplings can be far from the real crystal's.", "In this calculation it is a metal. The moment on O1 (0.14 μB) counts as induced, and not as a spin. Induced moments are by Hirshfeld's partitioning.", "All of one atom's couplings add up to: Ni +22.9, Cr +128 meV. The model fades them out between 12 and 24 Å, and each sum is of the faded ones, though the chief couplings are given whole. Pairs that the crystal's symmetry relates have different couplings in this order, which no Heisenberg model on a rigid lattice would give. The couplings are therefore averaged, and then add up to: Ni +22.9, Cr +128 meV.", "In the model this order is stable against every small turn, so no spiral, canting or other order lies lower. That is for the averaged couplings. With those that were calculated, a small turn lowers this order's energy markedly, so a canted state or another order may lie lower.", "In a classical Monte Carlo (UppASD) it orders at 218 K, against 456 K in mean field. In one direction its order has next to no stiffness, since its layers or chains are hardly coupled or since couplings cancel, and a lone layer or chain of such spins never quite orders. So the Monte Carlo's figure is only an estimate: the temperature at which the order spreads across the finite sample that was simulated, or across one of its layers. Whether and where the real crystal orders would depend on its anisotropy and on quantum fluctuations, which are left out.", "Magnons, by UppASD's linear spin-wave theory without anisotropy: their band is 123 meV wide, and the stiffness D of ħω = Dq² is 29 meV Å², the geometric mean of three principal values that run from 0.43 to 240. That is an exchange stiffness A of 0.40 pJ/m. But the long waves depend too much on distant couplings for that to be given as a value. The higher magnons would be broadened by the electrons' spin flips.", "Since the couplings that were calculated leave this order far from stable, neither its ordering temperatures nor its magnons count as values.", "The response is on a k-mesh of 576 points, with a smearing of 0.1 eV.", "A metal's distant couplings converge slowly. In our test on 142 metals of up to 16 atoms, by the force theorem, a k-mesh 1.5 times as fine, with the couplings faded out by 36 Å, changed the mean-field temperature by a median 1%. It changed those stiffnesses and magnon speeds that we would give as values by a median 3%, and one in ten by over 14%, and it reversed the order's stability against small turns in 9 of the metals.", "The remaining notes are on the crystal's structure and ground state.", "The lowest calculated mixture of competing phases rests on the fitted energy of Ni, with which that metal's compounds are usually off by 0.1 eV for each of its atoms, and seldom by over 0.3. Alloys and other metal-rich compounds of Ni are left out in r²SCAN+U, and one of them might lower the mixture.", "The magnetic order is undecided, since the lowest states are too close to rank with confidence.", "The ground state's Fermi level lies about 1.5 eV above a gap of about 0.4 eV, with 1 electron between them for every 16 atoms.", "The crystal comes out as a metal with its U, which suits insulators: a U favours moments, and an order of charges or orbitals that would open a gap can be missed."]}, "run_times": {"this_property": ["r²SCAN single point (16 atoms, 100 k-points, spin-polarised, light settings): 44 s on 4 vCPUs (Intel Xeon).", "r²SCAN single point with exchange couplings (16 atoms, 576 k-points, spin-polarised): 8.5 min on 8 vCPUs (Intel Xeon).", "UppASD, classical Heisenberg Monte Carlo temperature scan with the model's ground state and spin waves (2 spins and 748 couplings per cell, supercells of some thousands of spins): 10 min on 2 vCPUs (Intel Xeon).", "Together these used 91 vCPU-minutes."]}}